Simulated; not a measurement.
{"formula": "C7H5N5", "space_group": "P2_1/m", "property": "orbital make-up of the electronic states", "method": {"name": "r²SCAN+rVV10, with Löwdin's projections of the states", "program": "our DFT code", "known_error": "In our tests on 61 crystals, our DFT code and VASP agreed within 0.05 eV on a centre and 1 point on a share nine times in ten, but another choice of orbitals often changes a share by 10 to 60% of itself, and typically moves a centre by 0.1 eV, or by 0.3 for an early metal's d and 0.7 for a metal's p."}, "notes": ["Our DFT code projects the states on free atoms' orbitals, made orthogonal by Löwdin's method, and our own script averages over energy, so counts and shares are approximate.", "A shell's centre is the mean energy of the middle 80% of its filled states, over all its element's atoms, and its marks are the means around their 10% and 90% points. Its count includes its share of the bonds, so a formally empty shell has one too.", "Energies are from the valence-band top, and states are counted down to −12 eV. A shell may have gaps between its marks, so its centre is a mean and needn't be a level. Weight in a distant band can pull a mark far out, and the centre too.", "The shares of the highest filled and the lowest empty state are means over any states that are degenerate with them. Those within 0.3 eV can differ, since a flatter band nearby can outweigh that state.", "The rest of the states lies in shells that aren't named, such as most elements' outer s, or in no orbital, as between the atoms.", "The remaining notes are on the crystal's structure and ground state.", "In a crystal of molecules, the gap in r²SCAN+rVV10 was typically 35 to 45% narrower than by G₀W₀ in our tests."], "caution": "Some of these results are doubtful; see the notes after them.", "structure": {"cell": {"a": 6.898, "b": 6.096, "c": 8.152, "beta": 95.74}, "sites": [["C", "2e", 0.0002, 0.25, 0.1324], ["C", "2e", 0.4415, 0.25, 0.5701], ["C", "2e", 0.4332, 0.25, 0.8668], ["C", "2e", 0.544, 0.25, 0.7293], ["C", "2e", 0.7032, 0.25, 0.0447], ["C", "2e", 0.7459, 0.25, 0.7523], ["C", "2e", 0.8825, 0.25, 0.6241], ["H", "2e", 0.1328, 0.25, 0.2157], ["H", "2e", 0.2754, 0.25, 0.8462], ["H", "2e", 0.8056, 0.25, 0.5008], ["H", "4f", 0.0225, 0.6061, 0.3606], ["N", "2e", 0.0087, 0.25, 0.9703], ["N", "2e", 0.3468, 0.25, 0.4447], ["N", "2e", 0.509, 0.25, 0.0213], ["N", "2e", 0.8183, 0.25, 0.9127], ["N", "2e", 0.8204, 0.25, 0.1845]], "relaxed_in": "r²SCAN+rVV10", "starting_structure": "a measured one from the Crystallography Open Database"}, "values": {"filled_shells": {"C 2p": {"electrons_per_atom": 2.6, "centre_eV": -4.98, "lower_mark_eV": -9.4, "upper_mark_eV": -1.3}, "H 1s": {"electrons_per_atom": 0.7, "centre_eV": -5.23, "lower_mark_eV": -10.2, "upper_mark_eV": -3.0}, "N 2p": {"electrons_per_atom": 3.5, "centre_eV": -3.63, "lower_mark_eV": -9.7, "upper_mark_eV": -0.5}}, "shares_within_0.3_eV_of_the_valence_band_top_percent": {"N 2p": 65, "C 2p": 33, "H 1s": 2, "the rest": 1}, "shares_within_0.3_eV_of_the_conduction_band_bottom_percent": {"C 2p": 64, "N 2p": 28, "H 1s": 5, "the rest": 3}, "shares_of_the_highest_filled_state_percent": {"N 2p": 62, "C 2p": 36, "H 1s": 2, "the rest": 1}, "shares_of_the_lowest_empty_state_percent": {"C 2p": 65, "N 2p": 27, "H 1s": 5, "the rest": 4}}, "ground_state": {"method": "r²SCAN+rVV10", "program": "our DFT code", "energy_above_hull_meV_per_atom": 272, "magnetic_order": "none"}, "notes_on_the_results": {"notes": ["What a shell has below the lowest energy that is counted, as in the 2s bands of N, O and F, is left out, so its count can be short. That limit may run through a band here, so the marks and centres of H 1s may depend on it.", "The remaining notes are on the crystal's structure and ground state.", "Its volume ends 8% smaller than in the measured structure from which it began. The calculation leaves out thermal and zero-point expansion."]}, "run_times": {"this_property": ["Our DFT code, r²SCAN+rVV10 single point with density of states (34 atoms, 48 k-points, 504-point k-mesh for the density of states): 37 s on 16 vCPUs (AMD EPYC)."]}}